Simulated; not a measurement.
{"formula": "C14H13N3OS", "space_group": "P-1", "property": "Bader charges", "method": {"name": "r²SCAN+rVV10, with Bader's analysis of the density", "program": "our DFT code", "known_error": "In our tests on over 100 crystals, our DFT code's and VASP's mean charges of an element differed by 0.01 e in the median, and by about 0.3 e at most, in perchlorates, where our DFT code's match a calculation with all the electrons."}, "notes": ["Sites are numbered by element in the order of the structure's list, and are given only where an element's atoms differ by 0.05 e or more.", "A Bader charge is not an oxidation state: in a salt it's usually smaller, and in an alloy it also counts how the atoms share the space.", "Our own script averages the atoms' charges, and gives any maximum of the density on a bond between two like atoms of a non-metal or metalloid to those atoms.", "The remaining notes are on the crystal's structure and ground state.", "In a crystal of molecules, the gap in r²SCAN+rVV10 was typically 35 to 45% narrower than by G₀W₀ in our tests."], "values": {"mean_charges_e": {"C": 0.24, "H": 0.14, "O": -1.22, "N": -1.32, "S": -0.05}, "charges_of_unlike_sites_e": {"C1": -0.03, "C2": -0.03, "C3": -0.04, "C4": -0.04, "C5": -0.03, "C6": -0.04, "C7": 0.54, "C8": 1.46, "C9": -0.01, "C10": -0.03, "C11": 0.57, "C12": 0.79, "C13": -0.04, "C14": 0.37, "H1": 0.1, "H2": 0.06, "H3": 0.08, "H4": 0.06, "H5": 0.08, "H6": 0.06, "H7": 0.07, "H8": 0.52, "H9": 0.48, "H10": 0.05, "H11": 0.09, "H12": 0.06, "H13": 0.06}, "mean_basin_volumes_Å3": {"C": 9.9, "H": 5.8, "O": 17.0, "N": 14.0, "S": 31.8}}, "structure": {"cell": {"a": 8.356, "b": 8.587, "c": 8.692, "alpha": 94.42, "beta": 92.86, "gamma": 93.15}, "sites": [["C", "2i", 0.0259, 0.2019, 0.1524], ["C", "2i", 0.0283, 0.4999, 0.3022], ["C", "2i", 0.0748, 0.5397, 0.8267], ["C", "2i", 0.0771, 0.6895, 0.9025], ["C", "2i", 0.1278, 0.2415, 0.2819], ["C", "2i", 0.13, 0.3908, 0.3569], ["C", "2i", 0.1627, 0.0509, 0.6312], ["C", "2i", 0.1752, 0.7367, 0.0471], ["C", "2i", 0.2246, 0.0981, 0.7792], ["C", "2i", 0.3606, 0.0296, 0.834], ["C", "2i", 0.3608, 0.8799, 0.5904], ["C", "2i", 0.3943, 0.6519, 0.2174], ["C", "2i", 0.4294, 0.9175, 0.7393], ["C", "2i", 0.4364, 0.7624, 0.4834], ["H", "2i", 0.0249, 0.0857, 0.0947], ["H", "2i", 0.0308, 0.6168, 0.3593], ["H", "2i", 0.0542, 0.099, 0.5856], ["H", "2i", 0.1502, 0.4523, 0.8697], ["H", "2i", 0.1653, 0.1836, 0.8504], ["H", "2i", 0.2034, 0.1539, 0.3249], ["H", "2i", 0.2108, 0.4222, 0.4576], ["H", "2i", 0.2657, 0.8237, 0.3127], ["H", "2i", 0.3454, 0.5757, -0.0073], ["H", "2i", 0.4116, 0.0648, 0.9493], ["H", "2i", 0.4335, 0.6479, 0.5315], ["H", "2i", 0.4361, 0.2039, 0.5254], ["H", "2i", 0.465, 0.14, 0.2223], ["O", "2i", 0.1389, 0.846, 0.1362], ["N", "2i", 0.2298, 0.9451, 0.5373], ["N", "2i", 0.3054, 0.65, 0.0784], ["N", "2i", 0.3556, 0.7504, 0.3323], ["S", "2i", 0.4574, 0.4715, 0.7659]], "relaxed_in": "r²SCAN+rVV10", "starting_structure": "a measured one from the Crystallography Open Database"}, "ground_state": {"method": "r²SCAN+rVV10", "program": "our DFT code", "energy_above_hull_meV_per_atom": 191, "magnetic_order": "none"}, "notes_on_the_results": {"notes": ["The remaining notes are on the crystal's structure and ground state.", "Its volume ends 7% smaller than in the measured structure from which it began. The calculation leaves out thermal and zero-point expansion."]}, "run_times": {"this_property": ["Our DFT code, r²SCAN+rVV10 single point with Bader charges (64 atoms, 80 k-points): 42 s on 16 vCPUs (AMD EPYC)."]}}